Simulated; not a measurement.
{"subject": "A step of wet etching: the Si–H bond of SiH(SiH₃)(OH)–H, attacked in water by HF, with 3 further water molecules", "context": "The cluster is a free molecule that stands for one site of silicon, with no lattice to hold it. The etchant is met in dilute HF. Clusters and etchants are crossed systematically, so this needn't be a workable etch, and one step's rate isn't a film's etch rate.", "cluster_smiles": "O[SiH:1]([SiH3])[H:2]", "etchant_smiles": "[FH:3]", "numbered_atoms": "1 is the centre, 2 leaves it, and 3 or an atom like it attacks. Protons on N, O, S and halogens are free to move, so the names are of the starting forms.", "total_charge": 0, "method": {"search": "A learned potential (OrbMol-v2), with a correction for the solvent that we fitted to DFT, searched at random for the complexes, intermediates and saddles, with protons passing directly or by way of the other molecules. It kept only paths on which the named etchant breaks the named bond, though a water may bind the centre too, and which leave the cluster's other bonds whole. So an attack by another of the molecules, on another bond or on a capping group may be faster. Most of that search ran on a quicker network that we taught to copy the potential, which then refined the lowest. All structures are closed shells, so no path by way of radicals, or of the solid's own electrons and holes, was searched.", "structures_and_vibrations": "B3LYP-D4 in PySCF, in a C-PCM continuum of water with SMD's radii (but at least 2 Å for metals), then converged the lowest candidates, followed each saddle downhill to both its ends by relaxations in short steps, and gave the vibrations, by differences of its forces. Its basis is def2-SVP on H to F, and def2-TZVP on heavier atoms without the main groups' f functions, with diffuse functions on N, chalcogens and halogens. Every structure, vibration and energy here is from DFT or beyond. ", "energies": "Final energies are single points by PySCF, in the def2-TZVPD basis with density fitting, in SMD's continuum of water at 25 °C, with SMD18's radii for Br and I and at least 2 Å for each metal. Elements past Kr have def2's scalar-relativistic core potentials, and there is no other relativity, no spin–orbit coupling and no counterpoise correction. The second continuum is C-PCM, with 1.2 times the van der Waals radii (1.32 Å for H, and at least 2.4 Å for metals) and no surface tensions. The values in a vacuum are on the same structures. There most ions with two or more negative charges don't bind their last electrons, which only the basis holds in. CCSD(T) is a composite estimate of its basis limit in a vacuum, with ωB97M-V's solvation energy added: Hartree–Fock in quadruple zeta, MP2's correlation extrapolated from triple and quadruple zeta (both by PySCF), and Psi4's DLPNO-CCSD(T) less its local MP2 in triple zeta, with its normal cut-offs, but for a tight one on pairs and looser ones on triples. The bases are jun-cc-pV(n+d)Z for H, B to F and Al to Cl, cc-pwCVnZ for the d block, and aug-cc-pwCVnZ less its highest diffuse shell for the heavier p block, with core potentials from Cu on. The d block's outer cores and the heavier p block's d shells are correlated, and other cores are frozen. On 14 small reactions of ours, the local approximation was 0.014 eV (0.6% of their mean size) from canonical CCSD(T) on average, and at most 0.04 eV (3%), and bound every complex a little too weakly.", "charges_and_bond_orders": "Charges, Wiberg's bond orders (both in intrinsic atomic orbitals) and frontier levels are ωB97M-V's in SMD. Atoms are numbered by their lines in that point's own structure, and angles are in degrees.", "free_energies": "A free energy adds to each method's energy the zero-point and thermal terms of a rigid rotor and harmonic oscillator, with Grimme's free-rotor entropy for soft modes, at 1 mol/L. Each state is the lowest arrangement that was found for it, with no symmetry number or entropy of conformers, so values are for one bond. Changes of conformer and of hydrogen bonds, the moves of protons away from an intermediate's centre or within the reactants' and products' complexes, and a metal's uptake of water are all taken to be fast.", "barriers_and_rates": "The barrier is the largest rise in free energy along the path, from the separate reactants, their complex, or any intermediate that is reached before that rise's top. B3LYP-D4, with estimated thermal terms, judges which minima off the path are so reached. But where such a minimum seemed deep enough to raise the barrier, and its way in lay within about 30 kJ/mol of that top, ωB97M-V at 25 °C settles it for all methods. Every method's barrier is along the path that is lowest by ωB97M-V, which needn't be its own lowest. Rates are Eyring's, with no tunnelling or recrossing. The continuum is that of pure water at 25 °C at every temperature, which is a rough stand-in for a hot or concentrated bath, and its own entropy is counted in the energy. Bringing molecules together costs a gas's entropy here, so a barrier from the separate reactants probably grows too fast with temperature, by roughly 15 kJ/mol in 100 K, and these rates give no reliable activation energy."}, "known_errors": "These calculations missed their check against measurements, in every method. On 31 measured rates of molecules in water, ωB97M-V's barriers are 13 kJ/mol (17%) off on average, which is over a hundredfold in rate. It orders 49 of 53 clearly different pairs of molecules' rates rightly, but its differences are about as far off as the measured ones are large. Against 19 etch rates of Si, Ge and their compounds, each taken as one site's barrier, it's 27 kJ/mol (30%) off, and orders only 16 of 21 clear pairs rightly, so it doesn't predict selectivities. Its 22 activation energies are 30 kJ/mol (51%) too low on average. No molecule tested an oxidation, fluoride's attack on Si, or any bond of Si or Ge but Si–O, and nothing tested HfO₂, ZrO₂, a low-k film or any III–V compound but AlN. For Si–Si and Si–H bonds, ωB97M-V's barriers are 4 kJ/mol (5%) off on average against five etch rates of silicon, in baths with no oxidant. In our own tests, three new searches in place of the one, with an earlier and less thorough way of following them up, moved 102 barriers by 4 kJ/mol (6%) on average, 13 of them by over 10, and by at most 26. Converging and vibrating the structures again in a triple-zeta basis on every atom moved 21 smaller cases' barriers by 1.2 kJ/mol (1.4%) on average, and by at most 4. The forces leave out the grid's response. Adding it, on a finer grid, moved 34 structures' free energies by 0.3 kJ/mol on average (0.4% of a typical barrier), and by at most 3.", "separate_reactants": {"about": "The zero of every level is the cluster alone at 1 mol/L, and the etchant together with its waters at 1 mol/L, each in the continuum.", "cluster": {"centre": "Si2", "centre's_charge": 0.87, "centre's_neighbours": [{"atoms": "Si2–H5", "group": "H, which leaves", "length_ang": 1.489, "bond_order": 0.91, "charge": -0.18}, {"atoms": "Si2–O1", "group": "OH", "length_ang": 1.669, "bond_order": 0.75, "charge": -0.92, "hydrogen_bonds_accepted": 0, "angle_from_the_leaving_atom": 110}, {"atoms": "Si2–Si3", "group": "SiH₃", "length_ang": 2.346, "bond_order": 0.99, "charge": 0.37, "angle_from_the_leaving_atom": 111}, {"atoms": "Si2–H6", "group": "H", "length_ang": 1.489, "bond_order": 0.9, "charge": -0.18, "angle_from_the_leaving_atom": 107}], "highest_filled_eV": -10.13, "lowest_empty_eV": 0.879}, "etchant_with_its_waters": {"molecules": "HF + 3 H₂O", "highest_filled_eV": -11.694}}, "mechanism": "associative: the centre takes a new group, and the bond breaks afterwards", "lowest_path_found": [{"point": "the reactants' complex", "molecules": "Si₂H₆O + HF + 3 H₂O", "free_energy_at_25_C_kJ_per_mol": {"ωB97M-V": 21.9, "PBE0-D3(BJ)": 15.7, "r²SCAN-D4": 16.3, "LC-ωPBE-D3(BJ)": 20.5, "CCSD(T)": 23.9, "ωB97M-V in C-PCM": 22.5}, "energy_without_thermal_terms_by_ωB97M-V_kJ_per_mol": -28.8, "centre": "Si2", "centre's_charge": 0.86, "centre's_neighbours": [{"atoms": "Si2–H4", "group": "H, which leaves", "length_ang": 1.489, "bond_order": 0.91, "charge": -0.17}, {"atoms": "Si2–O1", "group": "OH", "length_ang": 1.665, "bond_order": 0.75, "charge": -0.9, "hydrogen_bonds_accepted": 1, "angle_from_the_leaving_atom": 111}, {"atoms": "Si2–Si3", "group": "SiH₃", "length_ang": 2.353, "bond_order": 0.96, "charge": 0.34, "angle_from_the_leaving_atom": 110}, {"atoms": "Si2–H10", "group": "H", "length_ang": 1.484, "bond_order": 0.93, "charge": -0.15, "angle_from_the_leaving_atom": 108}]}, {"point": "saddle 1", "what": "Between the two ends of its descents, Si2–F5 forms, H14 moves from F5 to O7 and H18 moves from O7 to O8.", "unstable_mode_per_cm": "551i", "that_mode_mostly_changes": ["O7–H18", "O8–H18"], "free_energy_at_25_C_kJ_per_mol": {"ωB97M-V": 55.0, "PBE0-D3(BJ)": 54.8, "r²SCAN-D4": 47.6, "LC-ωPBE-D3(BJ)": 54.1, "CCSD(T)": 71.9, "ωB97M-V in C-PCM": 63.5}, "energy_without_thermal_terms_by_ωB97M-V_kJ_per_mol": -0.3, "note": "By ωB97M-V, with the thermal terms, it lies under a neighbouring minimum, and so is no barrier from that side.", "centre": "Si2", "centre's_charge": 0.89, "centre's_neighbours": [{"atoms": "Si2–H4", "group": "H, which leaves", "length_ang": 1.486, "bond_order": 0.91, "charge": -0.18}, {"atoms": "Si2–O1", "group": "OH", "length_ang": 1.78, "bond_order": 0.55, "charge": -0.92, "hydrogen_bonds_accepted": 1, "angle_from_the_leaving_atom": 99}, {"atoms": "Si2–Si3", "group": "SiH₃", "length_ang": 2.356, "bond_order": 0.95, "charge": 0.3, "angle_from_the_leaving_atom": 116}, {"atoms": "Si2–F5", "group": "F", "length_ang": 1.972, "bond_order": 0.29, "charge": -0.66, "hydrogen_bonds_accepted": 1, "angle_from_the_leaving_atom": 87}, {"atoms": "Si2–H10", "group": "H", "length_ang": 1.482, "bond_order": 0.9, "charge": -0.19, "angle_from_the_leaving_atom": 117}], "other_changing_bonds": [{"atoms": "F5–H14", "length_ang": 1.509, "bond_order": 0.16}, {"atoms": "O7–H18", "length_ang": 1.222, "bond_order": 0.41}, {"atoms": "O8–H18", "length_ang": 1.198, "bond_order": 0.43}]}, {"point": "intermediate 1", "what": "an adduct", "molecules": "Si₂H₆OF⁻ + H₃O⁺ + 2 H₂O", "free_energy_at_25_C_kJ_per_mol": {"ωB97M-V": 57.0, "PBE0-D3(BJ)": 53.9, "r²SCAN-D4": 47.6, "LC-ωPBE-D3(BJ)": 56.9, "CCSD(T)": 69.5, "ωB97M-V in C-PCM": 63.9}, "energy_without_thermal_terms_by_ωB97M-V_kJ_per_mol": 0.8, "centre": "Si2", "centre's_charge": 0.93, "centre's_neighbours": [{"atoms": "Si2–H4", "group": "H, which leaves", "length_ang": 1.491, "bond_order": 0.9, "charge": -0.2}, {"atoms": "Si2–O1", "group": "OH", "length_ang": 1.875, "bond_order": 0.45, "charge": -0.85, "hydrogen_bonds_accepted": 2, "angle_from_the_leaving_atom": 91}, {"atoms": "Si2–Si3", "group": "SiH₃", "length_ang": 2.361, "bond_order": 0.94, "charge": 0.3, "angle_from_the_leaving_atom": 120}, {"atoms": "Si2–F5", "group": "F", "length_ang": 1.784, "bond_order": 0.41, "charge": -0.7, "hydrogen_bonds_accepted": 0, "angle_from_the_leaving_atom": 90}, {"atoms": "Si2–H10", "group": "H", "length_ang": 1.488, "bond_order": 0.9, "charge": -0.2, "angle_from_the_leaving_atom": 120}]}, {"point": "saddle 2", "what": "Between the two ends of its descents, Si2–H4 breaks and H20 moves from O8 to H4.", "unstable_mode_per_cm": "951i", "that_mode_mostly_changes": ["O8–H20", "H4–H20"], "free_energy_at_25_C_kJ_per_mol": {"ωB97M-V": 64.3, "PBE0-D3(BJ)": 56.2, "r²SCAN-D4": 44.8, "LC-ωPBE-D3(BJ)": 66.5, "CCSD(T)": 73.2, "ωB97M-V in C-PCM": 68.9}, "energy_without_thermal_terms_by_ωB97M-V_kJ_per_mol": 20.9, "centre": "Si2", "centre's_charge": 1.15, "centre's_neighbours": [{"atoms": "Si2–H4", "group": "H, which leaves", "length_ang": 1.761, "bond_order": 0.37, "charge": -0.28}, {"atoms": "Si2–O1", "group": "OH", "length_ang": 1.693, "bond_order": 0.68, "charge": -0.88, "hydrogen_bonds_accepted": 1, "angle_from_the_leaving_atom": 86}, {"atoms": "Si2–Si3", "group": "SiH₃", "length_ang": 2.343, "bond_order": 0.93, "charge": 0.32, "angle_from_the_leaving_atom": 83}, {"atoms": "Si2–F5", "group": "F", "length_ang": 1.708, "bond_order": 0.48, "charge": -0.65, "hydrogen_bonds_accepted": 0, "angle_from_the_leaving_atom": 178}, {"atoms": "Si2–H10", "group": "H", "length_ang": 1.484, "bond_order": 0.86, "charge": -0.2, "angle_from_the_leaving_atom": 83}], "other_changing_bonds": [{"atoms": "H4–H20", "length_ang": 1.014, "bond_order": 0.38}, {"atoms": "O8–H20", "length_ang": 1.219, "bond_order": 0.43}]}, {"point": "the products' complex", "molecules": "Si₂H₅OF + H₂ + 3 H₂O", "free_energy_at_25_C_kJ_per_mol": {"ωB97M-V": -72.6, "PBE0-D3(BJ)": -64.2, "r²SCAN-D4": -74.3, "LC-ωPBE-D3(BJ)": -66.1, "CCSD(T)": -73.9, "ωB97M-V in C-PCM": -74.1}, "energy_without_thermal_terms_by_ωB97M-V_kJ_per_mol": -104.2, "centre": "Si2", "centre's_charge": 1.29, "centre's_neighbours": [{"atoms": "Si2–H4", "group": "H₂, which leaves", "length_ang": 3.654, "bond_order": 0, "charge": 0.01}, {"atoms": "Si2–O1", "group": "OH", "length_ang": 1.637, "bond_order": 0.8, "charge": -0.91, "hydrogen_bonds_accepted": 1}, {"atoms": "Si2–Si3", "group": "SiH₃", "length_ang": 2.351, "bond_order": 0.94, "charge": 0.32}, {"atoms": "Si2–F5", "group": "F", "length_ang": 1.636, "bond_order": 0.6, "charge": -0.6, "hydrogen_bonds_accepted": 0}, {"atoms": "Si2–H10", "group": "H", "length_ang": 1.477, "bond_order": 0.89, "charge": -0.18}]}], "barrier": {"at_25_C_kJ_per_mol": {"ωB97M-V": 64.3, "PBE0-D3(BJ)": 56.2, "r²SCAN-D4": 47.6, "LC-ωPBE-D3(BJ)": 66.5, "CCSD(T)": 73.2, "ωB97M-V in C-PCM": 68.9}, "range_over_the_methods_kJ_per_mol": 25.6, "that_range_as_percent_of_ωB97M-V's_barrier": 40, "by_ωB97M-V_it_runs": "from the separate reactants to saddle 2", "its_parts_by_ωB97M-V_kJ_per_mol": {"energy_in_a_vacuum": 26.1, "the_continuum": -5.2, "zero_point_energy": -2.5, "thermal_enthalpy": 0.7, "minus_T_times_entropy": 45.1}, "the_same_rise_by_the_structures'_B3LYP-D4_kJ_per_mol": 73.7}, "rates": [{"celsius": 25, "barrier_by_ωB97M-V_kJ_per_mol": 64.3, "log10_of_the_rate_per_second_with_1_mol_per_L_of_etchant": {"ωB97M-V": 1.5, "PBE0-D3(BJ)": 2.9, "r²SCAN-D4": 4.5, "LC-ωPBE-D3(BJ)": 1.1, "CCSD(T)": 0.0, "ωB97M-V in C-PCM": 0.7}, "log10_of_the_dilute_rate_constant_from_the_separate_reactants_by_ωB97M-V_L_per_mol_s": 1.5}, {"celsius": 80, "barrier_by_ωB97M-V_kJ_per_mol": 73.2, "log10_of_the_rate_per_second_with_1_mol_per_L_of_etchant": {"ωB97M-V": 2.0, "PBE0-D3(BJ)": 3.2, "r²SCAN-D4": 4.3, "LC-ωPBE-D3(BJ)": 1.7, "CCSD(T)": 0.7, "ωB97M-V in C-PCM": 1.3}}], "other_minima": [{"point": "intermediate 2", "what": "an adduct", "molecules": "Si₂H₇OF + 3 H₂O", "free_energy_at_25_C_kJ_per_mol": {"ωB97M-V": 6.5, "PBE0-D3(BJ)": 12.5, "r²SCAN-D4": 12.4, "LC-ωPBE-D3(BJ)": 11.2, "CCSD(T)": 11.0, "ωB97M-V in C-PCM": 8.2}, "energy_without_thermal_terms_by_ωB97M-V_kJ_per_mol": -48.4, "centre": "Si2", "centre's_charge": 0.9, "centre's_neighbours": [{"atoms": "Si2–H4", "group": "H, which leaves", "length_ang": 1.478, "bond_order": 0.92, "charge": -0.17}, {"atoms": "Si2–O1", "group": "OH₂", "length_ang": 2.247, "bond_order": 0.24, "charge": -0.75, "hydrogen_bonds_accepted": 0, "angle_from_the_leaving_atom": 80}, {"atoms": "Si2–Si3", "group": "SiH₃", "length_ang": 2.349, "bond_order": 0.97, "charge": 0.34, "angle_from_the_leaving_atom": 118}, {"atoms": "Si2–F5", "group": "F", "length_ang": 1.696, "bond_order": 0.5, "charge": -0.65, "hydrogen_bonds_accepted": 0, "angle_from_the_leaving_atom": 98}, {"atoms": "Si2–H10", "group": "H", "length_ang": 1.478, "bond_order": 0.92, "charge": -0.17, "angle_from_the_leaving_atom": 117}]}], "net_reaction": {"about": "That bond's reaction with the neutral reagent, between separate molecules in the continuum with no explicit water, each at 1 mol/L but for water, which is pure. Against eight measured equilibria, ωB97M-V's net reactions are 28 kJ/mol (109%) too favourable for the four in which HF replaces a borate's OH, and 6 (47%) off on average for the rest. Against the NBS tables (Wagman et al., J. Phys. Chem. Ref. Data 11, Suppl. 2, 1982), ωB97M-V in SMD hydrates a lone HF 14 kJ/mol (43%) too weakly, and a water 4 kJ/mol (16%) too strongly, which by itself makes the side with HF too high.", "smiles": "F + O[SiH2][SiH3] >> O[SiH](F)[SiH3] + [H][H]", "free_energy_at_25_C_kJ_per_mol": {"ωB97M-V": -113.0, "PBE0-D3(BJ)": -104.0, "r²SCAN-D4": -119.8, "LC-ωPBE-D3(BJ)": -107.6, "CCSD(T)": -111.3, "ωB97M-V in C-PCM": -117.6}, "energy_without_thermal_terms_by_ωB97M-V_kJ_per_mol": -110.6}, "other_saddles_or_held_points": {"about": "These are the structures' own B3LYP-D4 energies, with no thermal terms, above the reactants' complex. None is on the paths above.", "list": [{"between": ["intermediate 2", "intermediate 1"], "is_a_saddle": true, "energy_kJ_per_mol": 54.4, "changing_bonds_ang": ["O–H 1.21", "O–H 1.57", "O–H 1.02", "O–H 1.21"]}, {"between": ["the reactants' complex", "intermediate 2"], "is_a_saddle": true, "energy_kJ_per_mol": 56.4, "changing_bonds_ang": ["O–H 1.55", "Si–F 1.96", "F–H 1.48", "O–H 1.02", "O–H 1.19", "O–H 1.23", "O–H 1.02"]}, {"between": ["the products' complex", "intermediate 2"], "is_a_saddle": true, "energy_kJ_per_mol": 72.0, "changing_bonds_ang": ["Si–H 1.71", "H–H 1.05", "O–H 1.54", "O–H 1.03", "O–H 1.17"]}]}, "starts_in_the_search": 9175, "series": ["Si(SiH₃)–H, with H or OH on the centre, in which what changes is the number of OH groups on the centre", "SiH(SiH₃)(OH)–H with each etchant"], "structures_ang": {"the separate cluster": ["O 1.200 1.192 0.939", "Si -0.329 0.684 0.506", "Si -0.036 -1.177 -0.893", "H 1.281 1.957 1.530", "H -1.120 0.325 1.715", "H -1.060 1.772 -0.199", "H 0.677 -2.265 -0.173", "H -1.366 -1.682 -1.326", "H 0.752 -0.807 -2.098"], "the reactants' complex": ["O -0.882 0.443 1.477", "Si -0.624 1.983 0.896", "Si 0.273 1.942 -1.279", "H -1.894 2.761 0.900", "F -0.208 -2.165 -1.710", "O -2.206 -1.231 -0.107", "O 1.881 -1.744 -0.604", "O 1.362 -1.073 1.916", "H -1.417 -0.176 0.899", "H 0.320 2.622 1.846", "H 1.594 1.258 -1.296", "H 0.456 3.331 -1.781", "H -0.639 1.223 -2.208", "H 0.694 -1.971 -1.241", "H -2.867 -0.778 -0.654", "H -1.536 -1.569 -0.741", "H 2.316 -0.967 -0.993", "H 1.707 -1.502 0.354", "H 0.526 -0.550 1.850", "H 1.145 -1.835 2.476"], "saddle 1": ["O 2.139 -1.261 -0.247", "Si 1.040 -0.764 1.062", "Si -0.926 -1.792 0.270", "H 1.716 -1.425 2.208", "F -0.208 0.016 2.374", "O 0.963 0.253 -2.172", "O -1.292 1.954 1.174", "O -0.580 2.094 -1.134", "H 2.173 -2.211 -0.434", "H 1.376 0.657 0.808", "H -1.924 -0.787 -0.194", "H -1.594 -2.589 1.340", "H -0.693 -2.721 -0.876", "H -0.878 1.182 1.691", "H 1.454 -0.359 -1.559", "H 0.471 -0.324 -2.777", "H -2.254 1.814 1.184", "H -0.912 1.991 0.013", "H 0.014 1.348 -1.483", "H -0.085 2.923 -1.249"], "intermediate 1": ["O 0.474 -0.280 -0.701", "Si -0.773 0.827 -1.558", "Si -2.451 -0.833 -1.547", "H 0.123 0.965 -2.741", "F -1.938 1.961 -2.293", "O 2.470 0.983 0.448", "O 1.663 0.344 2.710", "O -0.239 -0.951 1.744", "H 0.749 -1.046 -1.229", "H -0.618 1.743 -0.394", "H -1.945 -2.214 -1.291", "H -3.462 -0.556 -0.482", "H -3.212 -0.885 -2.830", "H 1.337 1.126 3.190", "H 1.767 0.490 -0.087", "H 3.321 0.580 0.217", "H 2.085 0.670 1.783", "H 0.825 -0.231 2.405", "H -0.171 -1.909 1.881", "H -0.006 -0.787 0.776"], "saddle 2": ["O -0.296 -1.974 -1.028", "Si -1.652 -1.013 -0.710", "Si -1.485 1.312 -0.956", "H -0.898 -0.674 0.845", "F -2.415 -1.374 -2.195", "O 2.294 -1.310 -0.482", "O 1.438 2.379 1.680", "O 1.146 -0.269 1.647", "H 2.811 -2.115 -0.324", "H -2.717 -1.605 0.137", "H -0.049 1.710 -0.976", "H -2.124 1.878 -2.178", "H -2.105 1.965 0.231", "H -0.353 -2.441 -1.877", "H 0.855 2.792 2.337", "H 1.397 -1.622 -0.759", "H 1.728 -0.624 0.906", "H 1.146 2.745 0.829", "H 1.253 0.729 1.656", "H 0.027 -0.489 1.217"], "the products' complex": ["O 0.335 0.330 -1.475", "Si -1.183 -0.236 -1.713", "Si -1.812 -1.800 -0.075", "H -2.299 2.148 0.820", "F -1.228 -1.013 -3.153", "O 2.341 0.396 1.838", "O 0.860 2.288 0.490", "O 2.154 -1.199 -0.361", "H 3.229 0.746 2.006", "H -2.066 0.936 -1.881", "H -0.902 -2.973 -0.144", "H -1.709 -1.184 1.272", "H -3.210 -2.253 -0.300", "H 1.032 -0.294 -1.095", "H 0.620 1.696 -0.256", "H 1.837 1.147 1.436", "H 1.804 -2.067 -0.108", "H 0.016 2.469 0.933", "H 2.283 -0.706 0.491", "H -2.102 1.571 1.276"], "intermediate 2": ["O 0.684 0.636 -1.134", "Si 1.516 1.922 0.510", "Si 0.141 0.639 1.917", "H 2.762 1.305 0.009", "F 2.210 2.967 1.650", "O -2.018 0.656 -1.477", "O 0.871 -2.105 -0.799", "O -1.929 -1.990 -0.748", "H -0.293 0.727 -1.287", "H 0.881 2.949 -0.343", "H -1.291 0.803 1.548", "H 0.290 1.030 3.346", "H 0.474 -0.807 1.804", "H 0.836 -0.334 -1.047", "H -2.100 -0.285 -1.180", "H -2.428 1.178 -0.770", "H 1.295 -2.359 0.037", "H 1.285 -2.664 -1.477", "H -2.231 -2.161 0.157", "H -0.953 -2.109 -0.718"]}, "run_times": ["search by a learned potential (OrbMol-v2) plus a model of solvation, 2 runs (11 to 20 atoms): 238 to 1,166 s each on 16 vCPUs (AMD EPYC).", "convergence of saddles, with the descents to their ends, by B3LYP-D4 in C-PCM water, in PySCF, 4 runs (20 atoms): 275 to 641 s each on 8 vCPUs (AMD EPYC).", "relaxation of the lowest candidates by B3LYP-D4 in C-PCM water, in PySCF, 4 runs (20 atoms): 163 to 343 s each on 8 vCPUs (AMD EPYC, Intel Xeon).", "vibrations by B3LYP-D4 in C-PCM water, in PySCF, 6 runs (20 atoms): 233 to 377 s each on 16 vCPUs (AMD EPYC).", "def2-TZVPD single points in PySCF, in four functionals in SMD water, and in ωB97M-V also in C-PCM and a vacuum, 13 runs (2 to 20 atoms): 5 to 375 s each on 4 vCPUs (AMD EPYC, Intel Xeon).", "search by a learned potential (OrbMol-v2) plus a model of solvation, 4 runs (2 to 9 atoms): 11 to 238 s each on 4 vCPUs (AMD EPYC).", "relaxation of the lowest candidates by B3LYP-D4 in C-PCM water, in PySCF, 5 runs (2 to 11 atoms): 12 to 117 s each on 4 vCPUs (AMD EPYC).", "vibrations by B3LYP-D4 in C-PCM water, in PySCF, 5 runs (2 to 11 atoms): 4 to 113 s each on 4 vCPUs (AMD EPYC)."]}